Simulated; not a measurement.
{"formula": "C10H10O4S2", "space_group": "P-1", "property": "refractive index and optical absorption", "method": {"name": "r²SCAN+rVV10 by independent particles, moved to HSE06's gap, without excitons, local fields, phonons or spin–orbit coupling", "program": "dft", "known_error": "In our tests on three crystals of molecules or rare-gas atoms the refractive index was 6 to 9% too high, partly because their relaxed cells are denser than the measured ones."}, "notes": ["Local fields, which are strong in a molecule or a molecular ion, would lower the index most along its bonds, and can halve the birefringence, though they hardly changed a carbonate's.", "The onsets rest on HSE06's gap, which is too narrow in such crystals, and leave out excitons, which lower a real edge and so take back much of that error, or reverse it. In our two tests, that gap lay 0.3 and 0.4 eV above the measured edge of absorption.", "Coordinates of k are in the reciprocal axes of the conventional cell.", "The remaining notes are on the crystal's structure and ground state.", "In a crystal of molecules, the gap in r²SCAN+rVV10 was typically 35 to 45% narrower than by G₀W₀ in our tests."], "values": {"refractive_index_at_long_wavelengths": 1.84, "electronic_permittivity": 3.39, "refractive_index_at_589_nm": 1.89, "refractive_index_at_589_nm_by_polarisation": {"at 24° from c": 1.61, "at 25° from a": 1.92, "at 32° from b": 2.12}, "birefringence_at_long_wavelengths": 0.447, "birefringence_at_589_nm": 0.51, "abbe_number": 20, "onset_of_direct_absorption_at_1_per_μm_eV": 4.0, "onset_above_band_gap_eV": 0.17, "onset_of_direct_absorption_at_10_per_μm_eV": 4.07, "direct_absorption_at_589_nm_per_μm": 0, "efficiency_of_an_ideal_solar_cell_0.5_μm_thick_by_direct_absorption_percent": 0.0}, "structure": {"cell": {"a": 5.42, "b": 6.738, "c": 7.354, "alpha": 82.79, "beta": 72.17, "gamma": 78.18}, "sites": [["C", "2i", 0.0589, 0.3037, 0.0829], ["C", "2i", 0.0824, 0.2346, 0.6051], ["C", "2i", 0.1452, 0.0221, 0.6889], ["C", "2i", 0.2009, 0.5928, 0.8751], ["C", "2i", 0.2583, 0.3986, 0.957], ["H", "2i", 0.2311, 0.4595, 0.4664], ["H", "2i", 0.2552, 0.924, 0.572], ["H", "2i", 0.2703, 0.0199, 0.7814], ["H", "2i", 0.3604, 0.6611, 0.778], ["H", "2i", 0.4609, 0.32, 0.9204], ["O", "2i", 0.1454, 0.6798, 0.3816], ["O", "2i", 0.29, 0.3167, 0.5182], ["S", "2i", 0.1616, 0.0583, 0.1773]], "relaxed_in": "r²SCAN+rVV10", "starting_structure": "a measured one from the Crystallography Open Database"}, "ground_state": {"method": "r²SCAN+rVV10", "program": "dft", "energy_above_hull_meV_per_atom": 164, "magnetic_order": "none"}, "notes_on_the_results": {"notes": ["Every transition is moved up by 0.79 eV, which makes the least direct gap 4.00 eV, as in HSE06. The band gap in HSE06 is 3.83 eV, and without phonons nothing is absorbed between the two.", "The transition across r²SCAN+rVV10's least direct gap, at a point near k = (0.38, 0.06, 0.13), is weak: its Kane energy 2|p|²/m is 0.97 eV, as a mean over polarisations. The first transition at that point whose mean Kane energy is 1 eV or more lies 2.28 eV higher. But absorption is strong just above that gap, so the transition across the least direct gap doesn't describe the edge.", "Some polarisation reaches 1 per μm at 4.00 eV, and at 4.16 eV all of them do, a spread of 0.15 eV. The first polarisation lies at 11° from b and the last at 17° from a, 86° apart.", "Up to 11 eV, the mean ε₂, smoothed by 0.1 eV, has peaks of 3.7 at 4.7 eV, 2.6 at 6.0 eV, 3.1 at 8.1 eV and 3.4 at 10.2 eV.", "The remaining notes are on the crystal's structure and ground state.", "Its volume ends 7% smaller than in the measured structure from which it began. The calculation leaves out thermal and zero-point expansion."]}, "run_times": {"this_property": ["HSE06 single point with band energies (26 atoms, 30 k-points, bands at 9 k-points): 19 s on 16 vCPUs (Intel Xeon).", "r²SCAN+rVV10 single point with independent-particle optics (26 atoms, 75 k-points, 105 bands, k·p interpolation between the k-points): 32 s on 16 vCPUs (AMD EPYC).", "r²SCAN+rVV10 single point with independent-particle optics (26 atoms, 75 k-points, 1 k-point for the optics, 37 empty bands): 8 s on 16 vCPUs (AMD EPYC).", "Together these used 16 vCPU-minutes."]}}